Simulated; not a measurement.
{"formula": "HgAl2O4", "space_group": "I-4", "property": "band gap", "method": {"name": "HSE06, without phonons or spin–orbit coupling, but for the values that name the coupling", "program": "dft", "known_error": "In our tests on 150 semiconductors to which it gave 1 to 4 eV, HSE06 missed the measured gap by 0.3 eV on average, and was up to about 1 eV too narrow in ionic ones."}, "notes": ["The change that spin–orbit coupling makes to the gap is from HSE06 made self-consistent with it.", "Coordinates of k are in the reciprocal axes of the conventional cell."], "values": {"band_gap_eV": 3.02, "gap_type": "indirect", "valence_top_at": "zone-boundary point k = (0.5, 0, 0.5)", "conduction_bottom_at": "Γ", "least_direct_gap_eV": 3.68, "least_direct_gap_at": "Γ", "band_gap_with_spin_orbit_eV": 2.98, "least_direct_gap_with_spin_orbit_eV": 3.63}, "structure": {"cell": {"a": 4.871, "c": 8.087}, "sites": [["Hg", "2a", 0, 0, 0], ["Al", "2b", 0, 0, 0.5], ["Al", "2c", 0, 0.5, 0.25], ["O", "8g", 0.1566, 0.2543, 0.3771]], "relaxed_in": "r²SCAN", "starting_structure": "a calculated one from the Open Quantum Materials Database"}, "ground_state": {"method": "r²SCAN", "program": "dft", "energy_above_hull_meV_per_atom": 101, "band_gap_eV": 1.97, "band_gap_with_spin_orbit_eV": 1.92, "magnetic_order": "none"}, "run_times": {"this_property": ["HSE06 single point with band energies, 2 runs (7 atoms): 9 s (4×4×4 k-mesh, bands at 1 k-point) and 14 s (5×5×5 k-mesh, bands at 4 k-points) on 16 vCPUs (Intel Xeon).", "HSE06+SOC single point with band energies (7 atoms, 4×4×4 k-mesh, bands at 1 k-point): 44 s on 16 vCPUs (Intel Xeon).", "Together these used 18 vCPU-minutes."]}}